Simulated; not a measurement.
{"formula": "AgHgPS4", "space_group": "Pc", "property": "surface energy and band edges", "of": {"face": "(1 0 -1)", "terminations": ["S, with 2 S at 0.36 Å beneath it as cut", "S, with AgHgP at 2.01 Å beneath it as cut"]}, "method": {"name": "r²SCAN on a slab, with HSE06 for the band edges that are marked so", "program": "dft", "known_error": "In our tests on ten faces, ionisation energies were on average 0.4 eV off in HSE06 and 0.8 in r²SCAN, and up to 1.1 and 1.7 too low (MgO), and seven faces' affinities 0.3 and 0.4 eV off on average, and up to 0.9 and 1.2; the surface energy is untested."}, "notes": ["The cut parts a slightly buckled plane of atoms, and a face that ends in the whole plane can have very different values.", "The cut breaks 4.0 Ag–S (2.56 to 2.59 Å) and 4.0 Hg–S (2.57 Å) bonds per nm², for the two new faces together.", "The slab's two sides differ, so its energy and stress are their means, and any pair of numbers is in the order of the terminations.", "The slab is bare and stoichiometric. A learned potential (PET-OMat) chose its cut and starting positions, from which r²SCAN relaxed it, with its middle held. A reconstruction may have been missed.", "The values leave out spin–orbit coupling.", "The remaining notes are on the crystal's structure and ground state.", "r²SCAN puts Cu's and Ag's filled d levels too high, so such a compound's gap is typically 0.6 to 1.1 eV too narrow, and can close."], "structure": {"cell": {"a": 6.32, "b": 6.486, "c": 9.835, "beta": 129.13}, "sites": [["Ag", "2a", 0, 0.1379, 0], ["Hg", "2a", 0.2457, 0.3156, 0.745], ["P", "2a", 0.49, 0.1839, 0.4963], ["S", "2a", 0.1302, 0.3091, 0.2832], ["S", "2a", 0.4294, 0.1193, 0.0261], ["S", "2a", 0.6225, 0.3478, 0.7172], ["S", "2a", 0.7762, 0.2148, 0.4602]], "relaxed_in": "r²SCAN", "starting_structure": "a calculated one from the Open Quantum Materials Database", "slab": {"atoms": 42, "thickness_A": 19.0, "surface_cell": {"a": 6.49, "b": 7.63, "gamma": 90.0}}}, "values": {"mean_surface_energy_J_per_m2": 0.3, "ionisation_energy_eV": [6.47, 6.47], "electron_affinity_eV": [4.61, 4.62], "ionisation_energy_hse06_eV": [6.91, 6.94], "electron_affinity_hse06_eV": [4.38, 4.41], "mean_tensile_surface_stress_averaged_over_directions_N_per_m": 0.1, "outer_atoms_move_out_from_slab_middle_A": [{"S": -0.11}, {"S": 0.07}]}, "ground_state": {"method": "r²SCAN", "program": "dft", "energy_above_hull_meV_per_atom": 0, "magnetic_order": "none"}, "notes_on_the_results": {"notes": ["Another cut of this face gives 0.4 J/m², as the mean of its two sides."]}, "run_times": {"this_property": ["The learned potential PET-OMat, first guess at the structure, which DFT may not use (14 atoms): 12 s on 4 vCPUs (AMD EPYC).", "The learned potential PET-OMat, screening and relaxations of candidate slabs, 3 runs (at most 128 atoms): from 1.7 min (1 face) to 10 min (13 faces) on 16 vCPUs, summing to 15 min.", "r²SCAN relaxation in a fixed cell, 8 runs (cell with vacuum): from 24 s (28 atoms, 9 k-points, 6 steps) to 2.2 min (84 atoms, 6 k-points, 9 steps) on 16 vCPUs, summing to 7.7 min.", "r²SCAN single point, 6 runs: from 12 s (28 atoms, 4 k-points, cell with vacuum) to 31 s (28 atoms, 12 k-points, cell with vacuum) on 4 vCPUs (AMD EPYC), summing to 1.9 min.", "r²SCAN single point, 16 runs: from 13 s (28 atoms, 36 k-points) to 5.0 min (84 atoms, 40 k-points, cell with vacuum) on 16 vCPUs, summing to 15 min.", "r²SCAN single point with band energies, 4 runs (cell with vacuum): from 40 s (42 atoms, 12 k-points, bands at 20 k-points) to 3.5 min (84 atoms, 12 k-points, bands at 17 k-points) on 16 vCPUs, summing to 7.2 min.", "r²SCAN single point with band energies, 2 runs (14 atoms, bands at 1 k-point): 9 s (24 k-points) and 10 s (36 k-points) on 4 vCPUs (AMD EPYC).", "HSE06 single point with band energies (14 atoms, 36 k-points, bands at 3 k-points): 24 s on 16 vCPUs (AMD EPYC).", "HSE06 single point, 4 runs (cell with vacuum): from 30 s (28 atoms, 4 k-points) to 4.3 min (56 atoms, 6 k-points) on 16 vCPUs, summing to 7.3 min.", "Together these used 14 vCPU-hours.", "These runs were for 4 cuts of its faces together."]}}